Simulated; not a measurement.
{"material": "amorphous In₂O₃", "defect": "P in place of In", "method": "These results are calculated by density functional theory, in the hybrid HSE06 unless a key names another functional. The film is modelled by 6 periodic cells, with no surface, which were chosen from 8 for a low energy and a wide gap. First the learned potential PET-MAD-S 1.6 quenched them from the melt at about 60 K/ps, with springs to keep hot anions from pairing. r²SCAN then aged each by keeping whichever of over 100 local disturbances lowered it, and r²SCAN+rVV10 relaxed it to zero stress. Plain r²SCAN then relaxed its atoms once more. Each site is a random In atom of a cell. The film only relaxes about the defect, and isn't melted or annealed with it, so an impurity that was there during growth may be bonded otherwise. Our plane-wave PAW DFT code relaxed each charge at fixed volume and spin, first in r²SCAN (500 eV) from distorted starts and from the neighbouring charges' structures, and then in HSE06 (450 eV) from the best of those, at the k-point (¼, ¼, ¼), with Γ too for the band edges. Spin–orbit coupling and zero-point motion are left out. Charged cells have Kumagai and Oba's correction, and vertical levels that of Gake et al., both in our own code, with the film's dielectric constants from perturbation theory in r²SCAN, at Γ in one to three of its cells.", "known_error": "In our tests, mostly on vacancies, H and main-group guests in oxides and nitrides, a site's thermodynamic level in HSE06 moved by 0.05 eV in VASP at the same structures (root mean square), by 0.2 in a cell four times as large, and by 0.2 with 60% more starts, which moved a mean of six sites by 0.1. Most hardly moved, and a few by 1 eV or more. Those starts moved HSE06's vertical levels by 0.4 eV, and formation energies in both HSE06 and r²SCAN by 0.2, apart from two sites in Si₃N₄. Where we compared them, HSE06's gaps of such cells lay from about 1.5 eV under measured ones (SiO₂ and AlN) to about 1 over (Nb₂O₅), so whether a level near an edge is in a real film's gap isn't settled.", "check_against_measurements": "In HSE06, eleven vertical levels in amorphous oxides were 0.9 eV from measured absorption, photoemission and detrapping energies (root mean square), which misses our bar of 0.6, though an absorption also has the attraction that these leave out. The error in a change was 1.2 eV, against 2.1 for predicting none. HSE06's thermodynamic levels in two silicate glasses failed against redox potentials in melts: under 80% of pairs were in order, and changes were worse than predicting none. A melt compensates each charge and these cells don't, and the errors follow the defect's charge, by about 1 eV for each unit.", "definitions": "A level is the Fermi level at which two relaxed charges are equal in energy, whatever barrier lies between them. A vertical level keeps the atoms of its first charge, and has no attraction between electron and hole. Each method's edges are its own highest filled and lowest empty levels of the same cell with nothing added. They can be tail states, and they and the film's own traps can lie on the miscoordinated atoms that a fast quench leaves. U is the level at which a charge gains an electron less that at which it loses one. It is given only at sites where every carrier is on or beside the defect, and the spin on the P changes in both steps with no bond between anions made or broken, so its mean needn't be the difference of the mean levels. A carrier counts as spread if under about half of it lies in a sphere of 15 atoms' volume. So small a cell can't hold a shallow, hydrogen-like state. A state with no unpaired electron is spin-restricted. Each method has its own state of each charge, which is the lowest that it found, except that one with a spread carrier has to be 0.7 eV lower to count, and one with a carrier trapped elsewhere 0.5 eV. Charges that weren't tried can be lower, as the film itself can trap further carriers. A bond is any contact within 0.45 Å of the covalent radii's sum that no third atom bridges at over 80°. Formation energies have the Fermi level at the method's own valence edge, and exchange atoms with black P and tetragonal In. They leave out what the glass itself gained, where undoing the defect shows a gain. If the P held all the change, its formal valence would be the charge plus 3. An atom's spin or share is that in its Voronoi cell.", "charges_tried": ["+2", "+1", "0", "−1"], "site": "3 of 6", "place_angstrom": [9.55, 10.64, 0.84], "bonds_of_the_In_that_was_there_in_r2scan": "O at 2.15, O at 2.16, O at 2.18, O at 2.19, O at 2.20, O at 2.24 Å", "the_host_cells_atoms_by_number_of_bonds_in_r2scan": {"In": {"5": 12, "6": 27, "7": 3}, "O": {"3": 9, "4": 54}}, "structure_before_relaxing_made_from_the_r2scan_host": {"lattice_angstrom": [[11.157, -0.24, 0.018], [-0.244, 11.034, -0.193], [0.017, -0.194, 11.084]], "positions_angstrom": {"In1": [0.47, 8.95, 3.51], "In2": [3.55, 8.64, 10.26], "In3": [1.09, 5.48, 7.4], "In4": [9.21, 4.5, 9.95], "In5": [7.95, 6.46, 6.85], "In6": [1.01, 10.67, 9.83], "In7": [0.74, 6.39, 1.38], "In8": [0.86, 4.03, 4.41], "In9": [8.56, 1.21, 9.35], "In10": [11.67, 1.39, 7.48], "In11": [6.11, 6.5, 10.21], "In12": [6.25, 3.25, 8.93], "In13": [3.61, 3.58, 2.26], "In14": [5.99, 6.28, 3.59], "In15": [4.14, 3.35, 5.49], "In16": [5.46, 0.88, 3.47], "In17": [9.49, 3.65, 6.98], "In18": [9.84, 6.18, 4.03], "In19": [6.58, 3.97, 1.04], "In20": [2.51, 0.36, 5.22], "In21": [7.52, 0.49, 6.23], "In22": [6.46, 9.7, 0.56], "In23": [8.75, 7.3, 1.02], "In24": [5.17, 8.95, 5.55], "In25": [7.95, 8.87, 3.91], "In26": [1.12, 2.9, 10.88], "In27": [4.37, 0.89, 0.36], "In28": [7.74, 9.24, 8.67], "In29": [1.61, 0.7, 2.09], "In30": [5.0, 0.0, 8.32], "In31": [10.63, 7.41, 9.22], "In32": [3.22, 5.49, 10.63], "In33": [4.6, 6.03, 7.37], "In34": [2.7, 6.57, 4.72], "In35": [7.37, 3.56, 4.64], "In36": [2.17, 9.01, 7.15], "In37": [3.51, 8.71, 2.14], "In38": [9.76, 3.06, 2.04], "In39": [10.11, 0.87, 4.12], "In40": [3.2, 2.87, 8.47], "In41": [10.21, 9.56, 6.38], "O42": [4.48, 7.74, 3.77], "O43": [10.48, 7.41, 2.28], "O44": [2.34, 7.29, 11.41], "O45": [11.59, 2.15, 3.17], "O46": [0.45, 10.48, 7.79], "O47": [2.77, 2.06, 6.6], "O48": [2.87, 4.49, 3.97], "O49": [7.67, 5.64, 0.16], "O50": [9.03, -0.25, 7.83], "O51": [0.63, 6.06, 5.23], "O52": [3.76, 10.48, 6.22], "O53": [8.0, 10.67, 10.46], "O54": [8.98, 1.17, 2.35], "O55": [1.64, 1.67, 9.26], "O56": [5.71, 4.85, 5.12], "O57": [0.26, 1.12, 0.41], "O58": [8.79, 10.46, 4.99], "O59": [6.82, 1.4, 8.03], "O60": [1.27, 7.44, 8.21], "O61": [9.19, 7.98, 7.71], "O62": [7.86, 4.43, 8.14], "O63": [9.8, 8.12, 4.79], "O64": [3.57, 1.82, 3.9], "O65": [5.04, 8.04, 0.63], "O66": [2.92, 9.96, 8.8], "O67": [5.2, 10.19, 10.09], "O68": [8.83, 2.22, 5.49], "O69": [5.4, 2.26, 1.7], "O70": [1.91, 7.46, 2.98], "O71": [3.68, 7.68, 6.34], "O72": [5.12, 5.07, 2.12], "O73": [2.73, 2.16, 1.0], "O74": [2.94, 5.16, 6.44], "O75": [2.05, 4.72, 1.01], "O76": [7.92, 3.87, 2.69], "O77": [4.59, 1.72, 9.54], "O78": [6.85, 7.59, 5.31], "O79": [4.83, 3.87, 7.57], "O80": [2.47, 10.46, 0.33], "O81": [7.9, 6.83, 2.96], "O82": [4.1, 6.83, 9.28], "O83": [-0.35, 10.62, 2.59], "O84": [10.3, 5.34, 8.24], "O85": [6.23, 9.78, 7.26], "O86": [6.24, 10.34, 4.36], "O87": [10.07, 2.36, 8.57], "O88": [10.81, 4.73, 2.88], "O89": [7.68, 2.82, 10.48], "O90": [2.0, 4.4, 9.26], "O91": [10.4, 3.61, 0.18], "O92": [8.73, 5.08, 5.48], "O93": [10.6, 9.11, 10.46], "O94": [0.36, 3.59, 6.43], "O95": [6.38, 6.82, 8.09], "O96": [7.57, 8.02, 10.38], "O97": [6.04, 2.02, 5.14], "O98": [8.12, 9.28, 1.8], "O99": [5.14, -0.52, 1.96], "O100": [1.11, 9.32, 5.44], "O101": [5.18, 4.52, 10.42], "O102": [0.42, 0.77, 5.58], "O103": [10.32, 6.18, 10.9], "O104": [2.32, 10.29, 3.16], "P105": [9.55, 10.64, 0.84]}}, "gap_in_hse06_ev": 2.2, "gap_in_r2scan_ev": 1.2, "levels": [{"charges": "+2/+1", "above_valence_edge_in_hse06_ev": null, "below_conduction_edge_in_hse06_ev": null, "notes_on_hse06": ["Here there is no value, as a carrier is spread over the cell at charge +1."]}, {"charges": "+1/0", "above_valence_edge_in_hse06_ev": null, "below_conduction_edge_in_hse06_ev": null, "notes_on_hse06": ["Here there is no value, as a carrier is spread over the cell at charge +1 and 0."]}, {"charges": "0/−1", "above_valence_edge_in_hse06_ev": null, "below_conduction_edge_in_hse06_ev": null, "notes_on_hse06": ["Here there is no value, as a carrier is spread over the cell at charge 0 and −1."]}], "states_in_hse06": [{"charge": "+2", "unpaired_electrons": 0, "lowest_of_the_charges_tried_at_fermi_levels": "throughout the gap", "formation_energy_in_r2scan_ev": -5.86, "correction_included_in_hse06_ev": 0.1, "bonds_of_the_added_P": "O at 1.53, O at 1.54, O at 1.55, O at 1.56 Å", "unpaired_electrons_tried_in_either_method": [0], "starts": {"HSE06": 1, "r²SCAN": 7}, "largest_force_ev_per_angstrom": 0.036, "relaxed_positions_of_atoms_that_moved_over_0.15_angstrom": {"In1": [0.27, 9.07, 3.64], "In2": [3.8, 8.54, 10.18], "In3": [1.04, 5.17, 7.05], "In5": [7.73, 6.35, 6.58], "In6": [1.05, 10.08, 10.21], "In7": [0.68, 6.84, 1.27], "In8": [1.15, 4.06, 4.23], "In9": [8.55, 0.91, 9.53], "In10": [11.76, 1.48, 7.8], "In11": [5.85, 6.14, 10.79], "In12": [6.44, 3.18, 8.92], "In13": [3.64, 4.42, 1.75], "In14": [6.15, 6.66, 3.37], "In15": [4.23, 3.69, 5.14], "In16": [5.46, 0.98, 3.34], "In17": [9.42, 3.51, 6.96], "In19": [6.68, 3.71, 1.01], "In20": [2.44, 0.29, 5.47], "In21": [7.23, 0.68, 6.11], "In22": [6.5, 9.56, 0.63], "In23": [8.62, 7.03, 1.13], "In25": [8.04, 9.22, 3.97], "In26": [0.98, 2.75, 10.76], "In27": [4.14, 1.26, 0.42], "In28": [7.21, 8.7, 8.61], "In29": [1.93, 1.26, 2.62], "In31": [10.63, 7.14, 8.88], "In32": [2.24, 5.92, 9.9], "In34": [2.64, 7.05, 4.49], "In35": [7.45, 3.77, 4.38], "In36": [2.18, 8.76, 7.25], "In37": [3.51, 9.31, 2.21], "In38": [9.91, 3.23, 2.02], "In39": [10.3, 0.91, 4.7], "In40": [3.47, 2.98, 8.31], "In41": [9.87, 9.49, 6.84], "O42": [4.44, 8.01, 3.71], "O43": [10.31, 7.55, 2.35], "O44": [1.73, 7.92, 10.76], "O45": [11.18, 2.26, 3.39], "O46": [0.26, 9.24, 8.29], "O47": [2.57, 1.64, 7.11], "O48": [3.05, 5.03, 3.69], "O49": [7.77, 5.35, 0.17], "O50": [8.97, -0.86, 8.71], "O51": [0.79, 6.05, 5.12], "O52": [3.72, 10.35, 6.37], "O53": [8.21, 10.71, 11.34], "O54": [9.47, -0.34, 2.75], "O55": [1.1, 1.02, 9.7], "O56": [5.86, 5.08, 4.87], "O57": [-0.75, 1.52, 1.01], "O58": [8.71, 10.6, 5.4], "O60": [1.54, 6.87, 8.16], "O61": [8.98, 7.67, 7.65], "O64": [2.65, 2.43, 4.33], "O65": [4.7, 8.25, 0.83], "O66": [2.9, 9.84, 8.92], "O67": [5.6, 9.71, 9.72], "O68": [8.63, 2.23, 5.44], "O69": [5.0, 2.65, 1.86], "O70": [1.86, 8.02, 2.68], "O71": [3.74, 7.5, 6.33], "O72": [5.43, 5.52, 1.72], "O73": [2.45, 2.63, 1.11], "O74": [3.0, 4.69, 6.58], "O75": [2.12, 5.42, 0.72], "O76": [7.94, 2.96, 2.53], "O77": [4.48, 1.55, 9.54], "O78": [6.93, 7.73, 5.08], "O79": [5.14, 3.84, 7.46], "O80": [2.41, 10.84, 0.76], "O81": [8.11, 5.83, 2.99], "O82": [4.16, 6.56, 9.46], "O83": [0.62, 11.07, 3.65], "O84": [10.47, 5.09, 8.24], "O85": [6.26, 9.84, 7.02], "O86": [6.25, 10.54, 4.26], "O87": [9.94, 2.18, 8.55], "O88": [11.03, 4.89, 2.78], "O89": [7.79, 2.56, 10.48], "O90": [1.86, 3.94, 9.17], "O91": [10.56, 3.85, 0.17], "O93": [10.53, 9.68, 11.58], "O94": [0.25, 3.38, 6.22], "O95": [6.31, 6.89, 7.91], "O96": [7.3, 7.72, 10.59], "O97": [5.85, 2.28, 4.89], "O98": [7.3, 8.37, 2.22], "O99": [5.42, -0.04, 1.53], "O100": [1.64, 8.95, 5.26], "O101": [5.31, 4.11, 10.45], "O102": [0.28, 0.29, 6.35], "O103": [10.25, 6.42, 10.79], "O104": [3.33, 11.06, 3.4], "P105": [9.54, 10.93, 1.05]}}, {"charge": "+1", "unpaired_electrons": 1, "carriers": "some spread over the cell", "bonds_of_the_added_P": "O at 1.53, O at 1.54, O at 1.55, O at 1.56 Å", "atoms_with_most_spin": [{"atom": "In27", "spin": 0.03, "from_the_added_atom_angstrom": 5.7, "bonds": "O at 2.05, O at 2.15, O at 2.16, O at 2.19, O at 2.28 Å"}], "unpaired_electrons_tried_in_either_method": [1], "starts": {"HSE06": 2, "r²SCAN": 20}, "largest_force_ev_per_angstrom": 0.009, "relaxed_positions_of_atoms_that_moved_over_0.15_angstrom": {"In1": [0.27, 9.07, 3.64], "In2": [3.79, 8.55, 10.18], "In3": [1.04, 5.16, 7.06], "In5": [7.73, 6.34, 6.59], "In6": [1.04, 10.08, 10.22], "In7": [0.68, 6.83, 1.27], "In8": [1.15, 4.06, 4.24], "In9": [8.55, 0.9, 9.53], "In10": [11.76, 1.47, 7.8], "In11": [5.84, 6.15, 10.79], "In12": [6.44, 3.18, 8.92], "In13": [3.64, 4.41, 1.76], "In14": [6.15, 6.66, 3.37], "In15": [4.23, 3.69, 5.15], "In16": [5.45, 0.98, 3.34], "In17": [9.42, 3.51, 6.96], "In19": [6.68, 3.71, 1.01], "In20": [2.44, 0.3, 5.47], "In21": [7.22, 0.69, 6.11], "In22": [6.5, 9.55, 0.63], "In23": [8.62, 7.03, 1.14], "In25": [8.04, 9.22, 3.97], "In26": [0.99, 2.76, 10.76], "In27": [4.14, 1.26, 0.42], "In28": [7.21, 8.7, 8.62], "In29": [1.93, 1.25, 2.62], "In31": [10.63, 7.14, 8.89], "In32": [2.24, 5.93, 9.9], "In34": [2.64, 7.05, 4.49], "In35": [7.45, 3.76, 4.38], "In36": [2.18, 8.77, 7.25], "In37": [3.51, 9.31, 2.21], "In38": [9.92, 3.23, 2.02], "In39": [10.31, 0.91, 4.7], "In40": [3.47, 2.99, 8.31], "In41": [9.87, 9.49, 6.84], "O42": [4.45, 8.01, 3.7], "O43": [10.31, 7.56, 2.36], "O44": [1.72, 7.92, 10.76], "O45": [11.19, 2.26, 3.39], "O46": [0.26, 9.25, 8.29], "O47": [2.57, 1.64, 7.12], "O48": [3.06, 5.03, 3.7], "O49": [7.77, 5.35, 0.17], "O50": [8.98, -0.87, 8.71], "O51": [0.79, 6.05, 5.12], "O52": [3.72, 10.35, 6.36], "O53": [8.21, 10.71, 11.35], "O54": [9.46, -0.34, 2.75], "O55": [1.09, 1.02, 9.71], "O56": [5.86, 5.07, 4.87], "O57": [-0.75, 1.52, 1.01], "O58": [8.71, 10.6, 5.41], "O60": [1.53, 6.87, 8.16], "O61": [8.98, 7.67, 7.65], "O64": [2.65, 2.43, 4.34], "O65": [4.71, 8.24, 0.83], "O66": [2.9, 9.84, 8.92], "O67": [5.6, 9.72, 9.72], "O68": [8.63, 2.23, 5.44], "O69": [5.01, 2.64, 1.87], "O70": [1.86, 8.02, 2.68], "O71": [3.74, 7.5, 6.33], "O72": [5.44, 5.52, 1.72], "O73": [2.46, 2.63, 1.11], "O74": [3.0, 4.69, 6.59], "O75": [2.13, 5.41, 0.72], "O76": [7.94, 2.96, 2.53], "O77": [4.49, 1.56, 9.54], "O78": [6.94, 7.73, 5.08], "O79": [5.14, 3.84, 7.45], "O80": [2.41, 10.83, 0.77], "O81": [8.12, 5.83, 2.99], "O82": [4.16, 6.57, 9.46], "O83": [0.61, 11.07, 3.65], "O84": [10.46, 5.09, 8.24], "O85": [6.27, 9.84, 7.02], "O86": [6.25, 10.54, 4.26], "O87": [9.94, 2.18, 8.55], "O88": [11.04, 4.89, 2.77], "O89": [7.79, 2.56, 10.49], "O90": [1.85, 3.94, 9.16], "O91": [10.55, 3.85, 0.17], "O93": [10.51, 9.67, 11.59], "O94": [0.24, 3.37, 6.22], "O95": [6.31, 6.89, 7.92], "O96": [7.31, 7.72, 10.59], "O97": [5.86, 2.27, 4.9], "O98": [7.31, 8.37, 2.22], "O99": [5.42, -0.05, 1.54], "O100": [1.64, 8.95, 5.26], "O101": [5.3, 4.11, 10.44], "O102": [0.28, 0.28, 6.36], "O103": [10.25, 6.41, 10.79], "O104": [3.33, 11.05, 3.41], "P105": [9.54, 10.92, 1.06]}}, {"charge": "0", "unpaired_electrons": 0, "carriers": "some spread over the cell", "bonds_of_the_added_P": "O at 1.53, O at 1.53, O at 1.55, O at 1.56 Å", "unpaired_electrons_tried_in_either_method": [0, 2], "starts": {"HSE06": 1, "r²SCAN": 44}, "largest_force_ev_per_angstrom": 0.032, "relaxed_positions_of_atoms_that_moved_over_0.15_angstrom": {"In1": [0.28, 9.07, 3.65], "In2": [3.79, 8.55, 10.18], "In3": [1.04, 5.16, 7.06], "In5": [7.73, 6.34, 6.59], "In6": [1.04, 10.08, 10.22], "In7": [0.68, 6.83, 1.28], "In8": [1.16, 4.06, 4.24], "In9": [8.56, 0.9, 9.53], "In10": [11.77, 1.48, 7.81], "In11": [5.84, 6.15, 10.8], "In12": [6.43, 3.18, 8.92], "In13": [3.64, 4.41, 1.77], "In14": [6.16, 6.65, 3.38], "In15": [4.24, 3.68, 5.16], "In16": [5.45, 0.98, 3.35], "In17": [9.42, 3.51, 6.96], "In19": [6.68, 3.71, 1.02], "In20": [2.45, 0.31, 5.48], "In21": [7.22, 0.69, 6.11], "In22": [6.5, 9.55, 0.63], "In23": [8.63, 7.03, 1.14], "In25": [8.05, 9.22, 3.97], "In26": [1.0, 2.77, 10.77], "In27": [4.15, 1.26, 0.42], "In28": [7.21, 8.71, 8.62], "In29": [1.94, 1.25, 2.62], "In31": [10.63, 7.14, 8.89], "In32": [2.24, 5.93, 9.9], "In34": [2.65, 7.05, 4.49], "In35": [7.45, 3.76, 4.38], "In36": [2.18, 8.77, 7.25], "In37": [3.52, 9.31, 2.21], "In38": [9.92, 3.23, 2.02], "In39": [10.31, 0.92, 4.71], "In40": [3.48, 2.99, 8.32], "In41": [9.88, 9.49, 6.84], "O42": [4.45, 8.01, 3.7], "O43": [10.31, 7.56, 2.36], "O44": [1.72, 7.93, 10.76], "O45": [11.19, 2.26, 3.39], "O46": [0.26, 9.25, 8.3], "O47": [2.58, 1.64, 7.13], "O48": [3.06, 5.03, 3.71], "O49": [7.77, 5.35, 0.17], "O50": [8.98, -0.87, 8.72], "O51": [0.78, 6.05, 5.12], "O52": [3.73, 10.35, 6.36], "O53": [8.2, 10.71, 11.35], "O54": [9.45, -0.35, 2.76], "O55": [1.08, 1.02, 9.72], "O56": [5.87, 5.07, 4.87], "O57": [-0.76, 1.51, 1.01], "O58": [8.71, 10.6, 5.42], "O60": [1.53, 6.88, 8.15], "O61": [8.98, 7.67, 7.65], "O63": [9.82, 8.23, 4.89], "O64": [2.65, 2.42, 4.36], "O65": [4.71, 8.23, 0.82], "O66": [2.9, 9.85, 8.91], "O67": [5.6, 9.72, 9.72], "O68": [8.64, 2.23, 5.44], "O69": [5.01, 2.64, 1.89], "O70": [1.86, 8.02, 2.68], "O71": [3.74, 7.51, 6.33], "O72": [5.45, 5.52, 1.73], "O73": [2.47, 2.62, 1.11], "O74": [3.0, 4.7, 6.59], "O75": [2.13, 5.42, 0.72], "O76": [7.94, 2.95, 2.53], "O77": [4.5, 1.56, 9.53], "O78": [6.94, 7.73, 5.09], "O79": [5.14, 3.84, 7.44], "O80": [2.42, 10.81, 0.77], "O81": [8.13, 5.83, 2.99], "O82": [4.16, 6.57, 9.46], "O83": [0.61, 11.07, 3.65], "O84": [10.46, 5.09, 8.24], "O85": [6.27, 9.84, 7.02], "O86": [6.25, 10.53, 4.26], "O87": [9.93, 2.19, 8.55], "O88": [11.05, 4.89, 2.77], "O89": [7.79, 2.56, 10.49], "O90": [1.84, 3.95, 9.16], "O91": [10.56, 3.85, 0.17], "O92": [8.87, 5.01, 5.51], "O93": [10.51, 9.67, 11.6], "O94": [0.25, 3.37, 6.22], "O95": [6.31, 6.89, 7.92], "O96": [7.32, 7.72, 10.59], "O97": [5.87, 2.26, 4.92], "O98": [7.31, 8.37, 2.23], "O99": [5.43, -0.06, 1.54], "O100": [1.64, 8.95, 5.26], "O101": [5.3, 4.12, 10.44], "O102": [0.28, 0.29, 6.36], "O103": [10.25, 6.41, 10.79], "O104": [3.33, 11.05, 3.41], "P105": [9.53, 10.92, 1.06]}}, {"charge": "−1", "unpaired_electrons": 1, "carriers": "some spread over the cell", "bonds_of_the_added_P": "O at 1.53, O at 1.53, O at 1.55, O at 1.56 Å", "atoms_with_most_spin": [{"atom": "In27", "spin": 0.07, "from_the_added_atom_angstrom": 5.7, "bonds": "O at 2.08, O at 2.19, O at 2.19, O at 2.20, O at 2.30 Å"}], "unpaired_electrons_tried_in_either_method": [1], "starts": {"HSE06": 3, "r²SCAN": 44}, "largest_force_ev_per_angstrom": 0.014, "relaxed_positions_of_atoms_that_moved_over_0.15_angstrom": {"In1": [0.28, 9.08, 3.63], "In2": [3.79, 8.55, 10.17], "In3": [1.03, 5.17, 7.05], "In5": [7.73, 6.33, 6.59], "In6": [1.03, 10.08, 10.23], "In7": [0.68, 6.83, 1.27], "In8": [1.15, 4.06, 4.23], "In9": [8.55, 0.91, 9.53], "In10": [11.76, 1.47, 7.81], "In11": [5.83, 6.16, 10.81], "In12": [6.42, 3.17, 8.93], "In13": [3.64, 4.41, 1.77], "In14": [6.16, 6.65, 3.37], "In15": [4.24, 3.68, 5.14], "In16": [5.45, 0.98, 3.35], "In17": [9.41, 3.51, 6.97], "In19": [6.68, 3.71, 1.02], "In20": [2.44, 0.3, 5.48], "In21": [7.22, 0.69, 6.11], "In22": [6.5, 9.54, 0.63], "In23": [8.63, 7.04, 1.14], "In25": [8.05, 9.23, 3.97], "In26": [1.01, 2.77, 10.77], "In27": [4.14, 1.26, 0.4], "In28": [7.22, 8.7, 8.61], "In29": [1.95, 1.25, 2.62], "In31": [10.63, 7.14, 8.89], "In32": [2.23, 5.93, 9.89], "In34": [2.65, 7.05, 4.48], "In35": [7.45, 3.75, 4.38], "In36": [2.18, 8.77, 7.24], "In37": [3.53, 9.31, 2.19], "In38": [9.92, 3.24, 2.02], "In39": [10.3, 0.92, 4.71], "In40": [3.47, 3.0, 8.3], "In41": [9.88, 9.48, 6.84], "O42": [4.45, 8.02, 3.69], "O43": [10.32, 7.57, 2.36], "O44": [1.72, 7.92, 10.75], "O45": [11.18, 2.27, 3.39], "O46": [0.26, 9.26, 8.29], "O47": [2.57, 1.62, 7.13], "O48": [3.06, 5.03, 3.71], "O49": [7.76, 5.35, 0.17], "O50": [8.99, -0.87, 8.72], "O51": [0.79, 6.05, 5.12], "O52": [3.73, 10.35, 6.36], "O53": [8.18, 10.72, 11.35], "O54": [9.42, -0.33, 2.76], "O55": [1.06, 1.02, 9.72], "O56": [5.87, 5.08, 4.88], "O57": [-0.79, 1.52, 1.01], "O58": [8.71, 10.6, 5.42], "O60": [1.53, 6.88, 8.14], "O61": [8.97, 7.67, 7.65], "O63": [9.82, 8.24, 4.89], "O64": [2.64, 2.42, 4.36], "O65": [4.72, 8.2, 0.8], "O66": [2.9, 9.86, 8.91], "O67": [5.61, 9.71, 9.72], "O68": [8.64, 2.22, 5.45], "O69": [5.01, 2.63, 1.89], "O70": [1.87, 8.01, 2.67], "O71": [3.74, 7.5, 6.32], "O72": [5.44, 5.52, 1.73], "O73": [2.45, 2.64, 1.12], "O74": [3.0, 4.68, 6.6], "O75": [2.14, 5.42, 0.72], "O76": [7.94, 2.95, 2.53], "O77": [4.52, 1.59, 9.5], "O78": [6.94, 7.74, 5.08], "O79": [5.15, 3.85, 7.44], "O80": [2.39, 10.81, 0.78], "O81": [8.13, 5.84, 2.98], "O82": [4.16, 6.57, 9.45], "O83": [0.59, 11.07, 3.64], "O84": [10.45, 5.09, 8.24], "O85": [6.27, 9.85, 7.02], "O86": [6.25, 10.53, 4.26], "O87": [9.93, 2.18, 8.55], "O88": [11.06, 4.91, 2.76], "O89": [7.79, 2.56, 10.49], "O90": [1.83, 3.94, 9.15], "O91": [10.55, 3.85, 0.17], "O92": [8.87, 5.0, 5.5], "O93": [10.48, 9.67, 11.6], "O94": [0.24, 3.36, 6.22], "O95": [6.31, 6.9, 7.92], "O96": [7.33, 7.72, 10.59], "O97": [5.86, 2.24, 4.94], "O98": [7.31, 8.37, 2.22], "O99": [5.39, -0.11, 1.56], "O100": [1.65, 8.96, 5.25], "O101": [5.3, 4.13, 10.44], "O102": [0.28, 0.29, 6.35], "O103": [10.24, 6.41, 10.8], "O104": [3.32, 11.04, 3.43], "P105": [9.51, 10.93, 1.07]}}]}